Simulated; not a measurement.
{"formula": "Sr2Rh", "space_group": "Fm-3m", "property": "surface energy and work function", "of": {"face": "(1 1 0)", "termination": "half a plane of Sr2Rh, with Sr2Rh at 2.58 Å beneath it as cut"}, "method": {"name": "r²SCAN on a slab", "program": "dft", "known_error": "In our r²SCAN tests, work functions were 0.2 eV too low on average and up to 0.7 (37 faces of 16 crystals), and five elements' mean surface energies within 21% of measurement; compounds' are untested."}, "notes": ["The surface stress is rough: in our test on one face of a metal, it went from 0.8 to 1.9 N/m with the mesh and the thickness.", "The cut leaves half of one plane on each side, and a face that ends in a whole plane can have very different values.", "The cut breaks 13.3 Sr–Sr (3.64 Å) and 10.7 Sr–Rh (3.16 Å) bonds per nm², for the two new faces together.", "The slab is bare and stoichiometric. A learned potential (PET-OMat) chose its cut and starting positions, from which r²SCAN relaxed it. A reconstruction may have been missed, and no other thickness was tried.", "The remaining notes are on the crystal's structure and ground state.", "A real form can lie above another if it is made at high pressure or temperature. DFT can also misrank two forms, as r²SCAN puts rutile above anatase, and hcp Co above bcc."], "structure": {"cell": {"a": 7.287}, "sites": [["Sr", "8c", 0.25, 0.25, 0.25], ["Rh", "4a", 0, 0, 0]], "relaxed_in": "r²SCAN", "starting_structure": "a calculated one from the Materials Project", "slab": {"atoms": 36, "thickness_A": 15.5, "surface_cell": {"a": 5.15, "b": 14.57, "gamma": 90.0}}}, "values": {"surface_energy_J_per_m2": 0.55, "work_function_eV": 2.51, "tensile_surface_stress_averaged_over_directions_N_per_m": 0.9, "outer_atoms_move_out_from_slab_middle_A": {"Rh": -0.4, "Sr": -0.18}}, "ground_state": {"method": "r²SCAN", "program": "dft", "energy_above_hull_meV_per_atom": 94, "magnetic_order": "none"}, "notes_on_the_results": {"notes": ["Another cut of this face gives 0.62 J/m².", "The remaining notes are on the crystal's structure and ground state.", "Another structure of this formula, one from Alexandria in space group Pnma, lies 29 meV per atom below the crystal."]}, "run_times": {"this_property": ["The learned potential PET-OMat, first guess at the structure, which DFT may not use (3 atoms): 8 s on 4 vCPUs (AMD EPYC).", "The learned potential PET-OMat, screening and relaxations of candidate slabs, 3 runs (at most 112 atoms): from 35 s (1 face) to 4.8 min (8 faces) on 16 vCPUs, summing to 6.1 min.", "r²SCAN relaxation in a fixed cell (12 atoms, 49 k-points, cell with vacuum, 4 steps): 15 s on 4 vCPUs (Intel Xeon 6975P-C).", "r²SCAN relaxation in a fixed cell, 4 runs (cell with vacuum): from 23 s (24 atoms, 25 k-points, 4 steps) to 58 s (36 atoms, 21 k-points, 5 steps) on 16 vCPUs (Intel Xeon), summing to 2.1 min.", "r²SCAN single point, 6 runs: from 21 s (3 atoms, 1,936 k-points) to 4.4 min (6 atoms, 1,144 k-points) on 4 vCPUs (Intel Xeon), summing to 8.0 min.", "r²SCAN single point, 4 runs (cell with vacuum): from 17 s (12 atoms, 121 k-points) to 74 s (36 atoms, 44 k-points) on 16 vCPUs (Intel Xeon), summing to 2.3 min.", "Together these used 3.4 vCPU-hours.", "These runs were for 5 cuts of its faces together."]}}